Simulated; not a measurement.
{"formula": "Zn3P2S8", "space_group": "P-4n2", "property": "point defect", "of": {"defect": "Li on Zn's site", "site": ["Zn", "2a", 0, 0, 0]}, "method": {"name": "r²SCAN supercell at one k-point, searched from several starting structures in PBEsol, corrected for its size, and set against HSE06's band edges", "program": "VASP 6.6.1, with our DFT code for the band edges and the permittivity, and pydefect 0.10.1 for the correction", "known_error": "Twenty-four acceptors' levels were 0.26 eV from measured ones on average, and mostly too deep, and localised holes were up to 0.8 eV too deep; formation energies were 0.5 eV off for Schottky and Frenkel pairs, nearly all in halides, and a like calculation of neutral oxygen vacancies was 0.8 eV off."}, "notes": ["The remaining notes are on the crystal's structure and ground state.", "The gap in r²SCAN is typically 20 to 30% too narrow, by our tests."], "caution": "Some of these results are doubtful; see the notes after them.", "structure": {"cell": {"a": 7.833, "c": 9.096}, "sites": [["Zn", "2a", 0, 0, 0], ["Zn", "4h", 0, 0.5, 0.0154], ["P", "4f", 0.2423, 0.2577, 0.25], ["S", "8i", 0.0235, 0.7485, 0.8622], ["S", "8i", 0.0312, 0.237, 0.3749]], "relaxed_in": "r²SCAN", "starting_structure": "a measured one from the Crystallography Open Database"}, "values": {"host_band_gap_eV": 3.46, "stable_charges": [0, -1], "further_charges_may_be_stable": true, "transition_levels": [{"charges": "0/-1", "above_valence_band_eV": 0.64, "below_conduction_band_eV": 2.82, "kind": "hole localised at the defect"}], "formation_energy_with_fermi_level_at_valence_band_top_eV": {"+1": 1.39, "0": 0.86, "-1": 1.5}, "formation_energy_with_fermi_level_in_mid_gap_eV": -0.23, "growth_for_these_energies": {"favours_the_defect": "most", "chemical_potentials_from_elements_at_0_K_eV": {"Li": -2.75, "Zn": -1.99}, "in_equilibrium_with": ["elemental S", "solid P₂S₇ from the Materials Project", "solid LiZnPS₄ from the Materials Project"]}, "unpaired_electrons": {"0": 1, "-1": 0}, "capture_of_a_carrier": {"charge_before": 0, "captures": "electron", "zero_phonon_line_eV": 2.82, "relaxation_energy_eV": 0.69, "mean_phonon_energy_meV": 35, "huang_rhys_factor": 19.9, "classical_barrier_to_nonradiative_capture_eV": 1.62, "emission_peak_if_radiative_eV": 2.12, "emission_width_at_300_K_eV": 0.48}}, "ground_state": {"method": "r²SCAN", "program": "our DFT code", "energy_above_hull_meV_per_atom": 0, "magnetic_order": "none"}, "notes_on_the_results": {"notes": ["Charges from +3 to −1 were calculated, in a supercell of 52 atoms whose images lie 11.1 Å apart. There, at one mean-value k-point, away from Γ, VASP relaxed 20 defect structures with PBEsol, and then, with r²SCAN, the best at each charge that the defect held. A relaxation stops, often at its first step in the second functional, once it is predicted to gain under 4 meV more in the first or 8 meV in the second, and that gain is counted. One that runs out of steps may have up to 50 meV left. The size correction (after Kumagai and Oba) uses a static permittivity of 8.0 to 9.2 by axis. Of two sites it is on the one that is lowest at a charge of −1, by 0.20 eV in PBEsol. Its other charges were started only there, and on another site its levels may differ.", "Aligned by the mean electrostatic potential, HSE06's valence-band top lies 0.44 eV below r²SCAN's, and its conduction-band bottom 0.30 eV above r²SCAN's, whose gap is 2.72 eV with the supercell's settings. Unless it is said below, a deep level stays put while those edges move, so its depth changes by that edge's shift.", "At the level (0/−1) the hole is localised on a pair of S that were 3.39 Å apart. Its energy is taken from the orbital that it empties, in the distorted cell with that orbital filled, since r²SCAN would spread it out, and moves with the valence-band top from r²SCAN to HSE06. It isn't known whether the defect can turn positive, since no starting structure put a second hole into the first one's distortion.", "At a charge of −1, it has 4 S at 2.39 Å, where Zn had 4 S at 2.34 Å. At a charge of 0 the defect has the localised hole. It is shared by two S, which close from 3.39 to 3.08 Å and hold 40% of its orbital each.", "At a charge of +1 it or the atoms near it can rearrange, but the best such structure that was found misses being stable by 0.53 eV where it comes nearest: it has 4 S at 2.37 to 2.56 Å, where Zn had 4 S at 2.34 Å, and 2 Zn atoms have moved 0.9 to 1.0 Å off their sites, and two S have formed a bond of 2.14 Å.", "At a charge of 0 the defect can capture an electron from the conduction-band bottom, which frees 2.82 eV. The atoms then move, by 3.3 amu^½ Å in mass-weighted distance, and give 0.69 eV to phonons, so the emission peaks at 2.12 eV. Of that relaxation, 0.14 eV is the correction for the cell's size, mostly for the ions' polarisation beyond it. The motion and its forces are only those within the cell. By the forces that set off that motion, the phonons' mean energy is 35 meV, and so the Huang–Rhys factor is 20. That makes the band 0.37 eV wide at half its height in the cold, and 0.48 eV at 300 K. The two states' parabolas cross 1.6 eV up, which is the classical barrier to capture without light. Any error in HSE06's gap passes into these energies. Stiff modes rule the phonons' mean energy, so the Huang–Rhys factor is a lower bound. The electron is taken from its band's edge, though by this method it first traps itself in this crystal, by 0.42 eV, which would lower the zero-phonon line by as much. In our tests in GaN, this method's emission peaks were 0.15 to 0.9 eV too low.", "By this method a hole also traps itself in the perfect crystal, by 0.15 eV, so no more than the rest of its depth binds it to the defect.", "With the Fermi level less than 1.96 eV below the conduction-band bottom its energy is below zero, so it would form until it had pushed the Fermi level back.", "Only the nearest neighbours are listed, so longer bonds may be left out. HSE06 often makes so wide a gap too narrow, by a few tenths of an eV or, in the widest, by over 2 eV, so levels may lie further from one edge or both than is given, and one just inside the true gap may be missed. The edges' error also passes into the formation energies of charged states, and of those with a shallow or localised carrier."]}, "run_times": {"this_property": ["Our DFT code, r²SCAN single point (26 atoms, 3×3×3 k-mesh): 17 s on 4 vCPUs (AMD EPYC).", "Our DFT code, HSE06 single point with band energies (26 atoms, 3×3×3 k-mesh, bands at 1 k-point): 2.6 min on 16 vCPUs (AMD EPYC).", "Our DFT code, r²SCAN single point with band energies (26 atoms, 32 k-points, bands at 4 k-points): 17 s on 4 vCPUs (AMD EPYC).", "Our DFT code, r²SCAN DFPT Γ-point phonons, permittivity and Born charges with their ground state (26 atoms, 36 k-points, further k-points of its own for the field's response): 1.7 min on 16 vCPUs (AMD EPYC).", "pydefect, finite-size charge corrections, 27 runs: 2 to 4 s each on 4 vCPUs, summing to 61 s.", "Its runs, timed or not, include those on the perfect crystal, and any on an element, but not those behind its hull of competing phases."]}}